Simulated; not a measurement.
{"formula": "MnTeBr", "space_group": "Pmmn", "property": "band gap", "method": {"name": "HSE06, without phonons or spin–orbit coupling", "program": "dft", "known_error": "In our tests HSE06 left no gap in two magnets that are measured to have one of about 1 eV or more."}, "notes": ["The calculation keeps the crystal's symmetry, so it could miss a gap that needs orbitals or charges to order, or atoms to pair.", "The remaining notes are on the crystal's structure and ground state.", "Without a U, r²SCAN+rVV10 can turn an insulating oxide or halide with moments into a metal.", "r²SCAN+rVV10 can give a metal moments that are too large, or that the real one lacks, and can choose the wrong order.", "r²SCAN's large moments on Mn made several metals' volumes over 5% too large in our tests."], "caution": "The crystal's structure or ground state is in some doubt; see the notes after the results.", "structure": {"origin_choice": 2, "cell": {"a": 3.696, "b": 5.673, "c": 7.653}, "sites": [["Mn", "2a", 0.25, 0.25, 0.158], ["Te", "2b", 0.25, 0.75, 0.112], ["Br", "2b", 0.25, 0.75, 0.6152]], "relaxed_in": "r²SCAN+rVV10", "starting_structure": "a guess, made by putting other elements into a structure that a learned potential had relaxed, and scaling its cell"}, "values": {"band_gap_eV": 0.0}, "ground_state": {"method": "r²SCAN+rVV10", "program": "dft", "energy_above_hull_meV_per_atom": 105, "band_gap_eV": 0.0, "band_gap_with_spin_orbit_eV": 0.0, "magnetic_order": "ferromagnetic"}, "notes_on_the_results": {"notes": ["Neither spin has a gap at the Fermi level in HSE06.", "The remaining notes are on the crystal's structure and ground state.", "The crystal's relaxation moved far from the starting structure."]}, "run_times": {"this_property": ["HSE06 single point with band energies, 2 runs (6 atoms, 108 k-points, bands at 9 k-points, spin-polarised): 64 to 76 s each on 16 vCPUs (Intel Xeon).", "PBEsol+U single point, 2 runs (6 atoms, 16 k-points, spin-polarised): 8 to 9 s each on 4 vCPUs (Intel Xeon).", "PBEsol+U search for the lowest filling of the orbitals (6 atoms, 16 k-points, spin-polarised, light settings): 6 s on 4 vCPUs (Intel Xeon).", "Together these used 39 vCPU-minutes."]}}